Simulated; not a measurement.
{"formula": "CoPTe", "space_group": "Pmn2_1", "property": "relaxed structure and formation energy", "method": {"name": "r²SCAN", "program": "dft", "known_error": "On compounds other than oxides and halides in our tests, it missed measured formation enthalpies by 0.06 eV per atom and volumes by 1.6% on average. Its competing phases and elements may have used any of our builds. Put on one zero, their energies agreed within 0.13 meV per atom in nine of ten, but about one magnetic run in fifty ended in another state."}, "notes": ["The values with spin–orbit coupling rest on a further run, with no atom moved. All the others leave it out.", "The hull is built from a list of measured and predicted phases of these elements, in the same method. Most of those were relaxed by a learned potential and then loosely by DFT, which in a few left the potential's cell as it was.", "In our tests the cohesive energies of 22 transition metals missed by 0.4 eV per atom on average, and a compound carries its elements' errors in proportion.", "The states at the Fermi level are averaged over about 0.1 eV."], "values": {"formation_energy_eV_per_atom": -0.24, "energy_above_hull_meV_per_atom": 103, "cohesive_energy_eV_per_atom": 3.7, "band_gap_eV": 0.0, "states_at_fermi_level_per_eV_per_atom": 0.1, "unenhanced_sommerfeld_coefficient_mJ_per_K2_per_mol_of_atoms": 0.23, "density_g_per_cm3": 7.06, "volume_Å3_per_atom": 17.05, "magnetic_order": "none", "formation_energy_with_spin_orbit_eV_per_atom": -0.235, "band_gap_with_spin_orbit_eV": 0.0, "states_at_fermi_level_with_spin_orbit_per_eV_per_atom": 0.1, "dimensions_of_bonding": 3, "is_polar": true, "nearest_neighbours_Å": {"Co–P": 2.28, "Co–Te": 2.5}, "neighbours": {"Co": "3 P (1 at 2.28 and 2 at 2.33 Å) and 3 Te (1 at 2.50 and 2 at 2.51 Å) [CoP₃Te₃ octahedron, angles 81 to 103°]", "P": "3 Co (1 at 2.28 and 2 at 2.33 Å) and 1 Te at 2.55 Å", "Te": "3 Co (1 at 2.50 and 2 at 2.51 Å) and 1 P at 2.55 Å"}, "shortest_distances_of_other_pairs_Å": {"Co–Co": 3.65}, "lowest_mixture_of_other_formulas": [{"formula": "CoP2", "space_group": "P2_1/c", "share_of_atoms": 0.5, "formation_energy_eV_per_atom": -0.519, "structure_is_from": "the Materials Project"}, {"formula": "CoTe2", "space_group": "Pnnm", "share_of_atoms": 0.5, "formation_energy_eV_per_atom": -0.167, "structure_is_from": "the Materials Project"}], "energy_above_that_mixture_meV_per_atom": 103}, "structure": {"cell": {"a": 3.65, "b": 4.8, "c": 5.838}, "sites": [["Co", "2a", 0, 0.2837, 0], ["P", "2a", 0, 0.4691, 0.3599], ["Te", "2a", 0, 0.0434, 0.6203]], "relaxed_in": "r²SCAN", "before_relaxation": {"source": "a guess, made by putting other elements into a known structure and scaling its cell", "space_group": "Pmn2_1", "cell": {"a": 3.593, "b": 4.853, "c": 5.828}, "sites": [["Co", "2a", 0, 0.2194, 0], ["P", "2a", 0, 0.4588, 0.374], ["Te", "2a", 0, 0.046, 0.6337]]}}, "notes_on_the_results": {"notes": ["DFT reaches this structure both by itself and after a learned potential has taken the relaxation's first steps. No distortion of lower symmetry was looked for, except any that an order of spins or orbitals brings, so the crystal may be unstable against one.", "Through its 3 P, Co shares corners with 6 Co (Co–P–Co 103 to 122°). That count leaves out Te.", "The formation energy is relative to ferromagnetic fcc Co (lower in r²SCAN than its usual form), black P (measured enthalpies usually start from red P or else from white P, which lies higher) and trigonal Te.", "Another structure of this formula, one built by analogy with a form of CoPSe, in space group Pbca, lies 48 meV per atom below the crystal. That structure has a formation energy of −0.287 eV per atom and 16.9 Å³ per atom, and is listed with 24 atoms in its primitive cell. On its own mesh of k-points, that structure's gap is 0.5 eV in r²SCAN (a full calculation, which looks between those k-points, may find it up to 1 eV narrower, or closed).", "No lower state came from starting with parallel or opposed spins.", "It has no gap, as the valence and conduction bands overlap, by at least 0.42 eV.", "With spin–orbit coupling it has no gap, as the valence and conduction bands overlap by at least 0.45 eV. Without it there is none, as they overlap by at least 0.42 eV. The two overlaps come from different k-points, so a change in them needn't all be the coupling's."]}, "run_times": {"relaxation_and_ground_state": ["The learned potential PET-OMat, first guess at the structure, which DFT may not use (6 atoms): 11 s on 4 vCPUs (AMD EPYC).", "r²SCAN single point, 16 runs: from 11 s (6 atoms, 300 k-points, light settings) to 36 s (6 atoms, 280 k-points, spin-polarised, light settings) on 4 vCPUs (AMD EPYC), summing to 6.5 min.", "r²SCAN single point, 3 runs (12 atoms, spin-polarised, light settings): from 13 s (160 k-points) to 17 s (144 k-points) on 16 vCPUs (AMD EPYC), summing to 46 s.", "r²SCAN relaxation, 2 runs (6 atoms): 21 s (144 k-points, 7 steps) and 34 s (400 k-points, 6 steps) on 4 vCPUs (AMD EPYC).", "r²SCAN single point with band energies, 2 runs (6 atoms, 420 k-points): 12 s (bands at 330 k-points) and 24 s (bands at 1,117 k-points) on 16 vCPUs (AMD EPYC).", "r²SCAN single point with band energies, 2 runs (6 atoms, 420 k-points): 17 s (bands at 7 k-points) and 21 s (bands at 17 k-points) on 4 vCPUs (AMD EPYC).", "r²SCAN single point with density of states (6 atoms, 216 k-points, 1,728-point k-mesh for the density of states): 35 s on 4 vCPUs (AMD EPYC).", "r²SCAN+SOC single point with density of states (6 atoms, 216 k-points, 1,728-point k-mesh for the density of states): 32 s on 16 vCPUs (AMD EPYC).", "r²SCAN+SOC single point with band energies (6 atoms, 216 k-points, bands at 15 k-points): 11 s on 16 vCPUs (AMD EPYC).", "Together these used 68 vCPU-minutes."]}}